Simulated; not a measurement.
{"formula": "PdIn6Ga2O8", "space_group": "Fm-3m", "property": "electronic permittivity and Born charges", "method": {"name": "HSE06 perturbation theory, with the ions held, on the structure from r²SCAN", "program": "dft", "known_error": "In our tests of HSE06 on 19 crystals without moments, the electronic permittivity was typically 2% from the measured one, and at worst 35% too low."}, "notes": ["The indices and the reflectance, at normal incidence, hold well below the gap and above the vibrations, and the polarisability is by Clausius and Mossotti's relation.", "Tensors have x along a and y in the plane of a and b, and a Born tensor is that of the atom at its site's listed position, with a row for each direction of the field.", "The structure's stability wasn't tested in HSE06.", "The remaining notes are on the crystal's structure and ground state.", "The gap of an oxide of Zn, Cd, In or tetravalent Sn in r²SCAN is often half the real one."], "caution": "Some of these results are doubtful; see the notes after them.", "structure": {"cell": {"a": 10.011}, "sites": [["Pd", "4a", 0, 0, 0], ["In", "24e", 0.2525, 0, 0], ["Ga", "8c", 0.25, 0.25, 0.25], ["O", "32f", 0.3587, 0.3587, 0.3587]], "relaxed_in": "r²SCAN", "starting_structure": "a guess, made by putting other elements into another crystal's structure, and relaxing or resizing it with learned potentials"}, "values": {"electronic_permittivity": 6.09, "refractive_index": 2.47, "principal_refractive_indices": [2.467, 2.467, 2.467], "birefringence": 0.0, "reflectance_below_the_gap": 0.179, "electronic_polarisability_Å3_per_formula_unit": 37.7, "electronic_permittivity_tensor": [[6.09, 0, 0], [0, 6.09, 0], [0, 0, 6.09]], "born_charges_e": [{"site": "Pd", "mean": -2.38}, {"site": "In", "mean": 3.09, "tensor": [[3.5, 0, 0], [0, 2.89, 0], [0, 0, 2.89]]}, {"site": "Ga", "mean": 2.87}, {"site": "O", "mean": -2.74, "tensor": [[-2.74, 0.24, 0.24], [0.24, -2.74, 0.24], [0.24, 0.24, -2.74]]}]}, "ground_state": {"method": "r²SCAN", "program": "dft", "energy_above_hull_meV_per_atom": 0, "magnetic_order": "none"}, "notes_on_the_results": {"notes": ["Where the gap without exact exchange is narrow or closed, as it is here, HSE06's electronic permittivity can be far off."]}, "run_times": {"this_property": ["HSE06 single point (17 atoms, 3×3×3 k-mesh): 11 s on 16 vCPUs (AMD EPYC).", "HSE06 DFPT permittivity and Born charges with their ground state (17 atoms, 3×3×3 k-mesh, further k-points of its own for the field's response): 95 s on 16 vCPUs (AMD EPYC).", "Together these used 28 vCPU-minutes."]}}